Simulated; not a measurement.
{"property": "formation energy and charge levels of a defect in a 2D semiconductor or insulator", "host": "monolayer MoTe₂ (2H)", "formula": "MoTe2", "defect": "a vacancy on a site of Mo beside an adatom of H", "symbol": "v_Mo–H_ad", "series": ["Atoms on a site of Mo, beside an adatom of H, in monolayer MoTe₂, with what is put in changing", "Monolayers with a vacancy on the site of a cation beside H as an adatom, with the host changing"], "method": "Plane-wave PAW DFT in our DFT code, on a free-standing monolayer that repeats only in its plane, with no symmetry and no vibrations. r²SCAN+rVV10 made 105 rough relaxations in a cell of 36 sites at one k-point, from different sites, remade bonds, random moves and net spins, and from the lowest neutral shapes among 120 relaxations in the learned potential PET-MAD and in another. r²SCAN+rVV10 relaxed the lowest few at each charge in the main cell of 108 sites at Γ, and HSE06, which has no dispersion here, relaxed the lowest few of those, and each charge's shape at the next. r²SCAN+rVV10 also tried HSE06's lowest. rev-vdW-DF2 relaxed only r²SCAN+rVV10's lowest, or failing that HSE06's. Each of these three functionals has its own lattice, which is held. Forces were brought under 0.025 eV/Å. The charges from −2 to +2 were tried. The screened hybrid is a single point on HSE06's structure. It is r²SCAN with a share of exact exchange that follows the sheet's calculated screening, from 5% at short range to 100% at long range. Spin–orbit coupling is only in the values that name it, which are single points with any moment along the normal. Each listed charge's lowest state in the main cell was tested by our DFT code's search for lower electronic states. A charged cell is corrected to a lone defect by our own form of the dielectric-slab correction (after Komsa and others, Phys. Rev. X 4, 031044), with r²SCAN+rVV10's static polarisabilities and the far atoms' potentials. The large cell has 243 sites.", "lab_check_and_known_error": "This kind missed its lab check for levels, sites and ionisation energies, and passed it for the type of doping. The levels were measured by tunnelling in Mo and W dichalcogenides on substrates, while these sheets are free, and are themselves uncertain by 0.1 to 0.35 eV. With spin–orbit shifts added, HSE06's one-electron levels missed 21 measured depths by 0.30 eV on average (14% of the gap, against a mark of 10%), mostly by being shallower, and ordered 87% of clearly different pairs rightly. Its charge transition levels missed 12 by 0.29 eV (15%), the screened hybrid's by 0.27 (14%), and both ordered only 55% rightly. HSE06 had the measured type of doping in 24 of 26 cases, and the site, shape or spin in 10 of 14, some of them measured on thicker crystals, and two hosts' ionisation energies missed by 3% on average. Before doubtful measurements were set aside those were 25 of 29, 10 of 15 and, for three hosts, 6%. No formation energy was checked against a measurement. In r²SCAN+rVV10, and mostly in Mo and W dichalcogenides, a cell about twice as large moved formation energies and levels by 0.02 eV on average (under 1% of the mean energy or gap), though a shallow carrier's can move by 0.2. In that functional VASP repeated 49 formation energies to 0.02 eV on average (0.7% of their mean size), and 99 levels to under 0.01 eV (0.3% of the gap). In 59 cases from across this kind, a search with three times the starts found an HSE06 state that was over 0.1 eV lower (4% of a typical gap) at 10 of 195 charges, by up to 0.85 eV, though at none in a Mo or W dichalcogenide.", "definitions": "A defect counts as named while its guests stay near their sites and no other atom leaves its own by most of a bond. Other defects of the same atoms, such as swaps, weren't searched in full. Charge transition levels are thermodynamic, between the lowest shapes and spins found at each charge, and include the weakly screened energy of charging a sheet in vacuum. Of the band gaps, only the screened hybrid's and G₀W₀'s have that energy too, so a level just beyond another method's edge (a negative depth) can be inside a free sheet's gap. The screened hybrid's depths can be a few tenths of an eV too large, as its gap is mostly wider than G₀W₀'s and lacks spin–orbit coupling. A substrate or a dielectric would narrow the gap, and make donors and acceptors shallower. A carrier spreads over the cell if its mean weight on the outer half of the atoms is over 60% of that on all. A charge that is only such a carrier isn't counted, and a method that doesn't hold a charge has no value for its levels. A defect that is positive at mid-gap acts as a donor, and one that is negative as an acceptor, while a neutral one may still be a deep trap. There two charges are given where a level lies within 0.1 eV, and a neutral defect's spread carrier counts as given up. The screening length is 2π times the in-plane polarisability. One-electron levels are Kohn–Sham eigenvalues above that method's valence band, aligned by the far atoms with no charge correction. They're among the ten bands on either side of the last filled one, less those that spread over the cell. Without spin or spin–orbit coupling each holds two electrons. HSE06's solid reservoirs have r²SCAN+rVV10's cells, which are scaled to its own minimum unless they hold layers, chains or molecules. In a limit that is rich in one of the host's elements, the monolayer sets the other's, and no further compound is considered. A method in which the monolayer is unstable against its elements has no such limits. Heights count from the bent sheet, and nearest atoms are in Å from the defect's middle, with z along the normal. Moments are Hirshfeld's. A small v is a vacancy.", "notes": ["In HSE06 and r²SCAN+rVV10 neutral v_Mo–H_ad is metastable, since the same atoms are lower as another defect, which is described at the end. No barrier between them was calculated, and no other neutral value is of that form.", "v_Mo–H_ad(+1) has another spin within 0.05 eV in HSE06, so its spin is undecided.", "v_Mo–H_ad(+1) ended with other moments in r²SCAN+rVV10 with spin–orbit coupling than it started with.", "v_Mo–H_ad(0) has another spin within 0.05 eV in HSE06, so its spin is undecided.", "v_Mo–H_ad(-1) is counted, in r²SCAN+rVV10 and the runs that start from it, with a net spin of 2 μB.", "v_Mo–H_ad(-1) has another spin within 0.05 eV in HSE06, so its spin is undecided.", "v_Mo–H_ad(-1) has opposed moments in HSE06, which favours them, so it may be a broken-symmetry stand-in for the true spin state. Its largest moment is 0.8 μB there, and 0.5 in r²SCAN+rVV10.", "v_Mo–H_ad(-2) has opposed moments in HSE06, which favours them, so it may be a broken-symmetry stand-in for the true spin state. Its largest moment is 0.8 μB there, and 0.7 in r²SCAN+rVV10.", "In the screened hybrid the charge -2 isn't listed as stable, since it's the lowest only at Fermi levels where the perfect sheet itself traps carriers, or within 0.05 eV of those."], "host_values": {"lattice_constants_Å": {"HSE06": [3.512], "r²SCAN+rVV10": [3.54], "rev-vdW-DF2": [3.538]}, "bonds_in_HSE06_Å": {"Mo–Te": [2.7]}, "band_gap_eV": {"HSE06": 1.57, "screened hybrid": 1.9, "r²SCAN+rVV10": 1.17, "rev-vdW-DF2": 1.11, "r²SCAN+rVV10 with spin–orbit coupling": 1.04, "G₀W₀ from r²SCAN, on HSE06's structure": 1.67}, "valence_band_from_the_vacuum_eV": {"HSE06": -5.22, "screened hybrid": -5.4, "r²SCAN+rVV10": -5.08, "rev-vdW-DF2": -5.08, "r²SCAN+rVV10 with spin–orbit coupling": -4.95}, "static_screening_length_in_r²SCAN+rVV10_Å": 67.6, "carriers_trapped_by_the_perfect_sheet": {"about": "In the same cells and methods, the sheet with no defect was searched for a pair of holes or of electrons that traps itself, from joined atoms and broken bonds, and in HSE06 for a single carrier, from a few distortions. A positive depth means that they are lower trapped than in the band, and a negative one that the state is metastable. No barrier to trapping was calculated, and none of this was checked against a measurement.", "states": [{"carriers": "an electron", "structure_in_HSE06": "No bond is made or broken. The largest moment is 0.78 μB, on Mo.", "transition": "(0/-1)", "below_the_conduction_band_eV": {"HSE06": -0.06, "screened hybrid": 0.02}}, {"carriers": "two electrons", "structure_in_HSE06": "No bond is made or broken. The largest moment is 0.80 μB, on Mo.", "transition": "(0/-2)", "below_the_conduction_band_eV": {"HSE06": -0.33, "screened hybrid": -0.24}}]}, "formation_energy_eV_per_formula_unit": {"HSE06": -1.0, "r²SCAN+rVV10": -0.66, "rev-vdW-DF2": -0.53}}, "formation_energy_when_neutral_eV": {"caution": "Some of these results are doubtful; see the notes after them.", "from H₂ gas and bcc Mo": {"HSE06": 4.22, "r²SCAN+rVV10": 3.93, "rev-vdW-DF2": 3.85, "r²SCAN+rVV10 in the large cell": 3.92}, "on the two limits": "They are lower bounds, since a guest's own compounds with the host's elements may form first, which can raise them by several eV.", "Mo-rich, with H from H₂ gas": {"HSE06": 4.22, "r²SCAN+rVV10": 3.93, "rev-vdW-DF2": 3.85}, "Te-rich, with H from H₂ gas": {"HSE06": 3.22, "r²SCAN+rVV10": 3.27, "rev-vdW-DF2": 3.32}, "notes_on_the_results": {"caution": ["At the charge 0 the same atoms were 0.1 eV lower as another defect, in HSE06, which isn't counted."]}}, "energy_to_part_it_into_its_two_neutral_defects_eV": {"HSE06": 1.58, "r²SCAN+rVV10": 1.55, "rev-vdW-DF2": 1.56}, "charge_with_the_Fermi_level_at_mid_gap": {"HSE06": "0 or -1", "screened hybrid": "0", "r²SCAN+rVV10": "0", "rev-vdW-DF2": "0"}, "charges_stable_within_the_gap": {"HSE06": [1, 0, -1], "screened hybrid": [1, 0, -1]}, "charge_transition_levels": [{"transition": "(+2/+1)", "from_the_vacuum_eV": {"HSE06": -5.6, "screened hybrid": -5.57, "r²SCAN+rVV10": -5.59, "rev-vdW-DF2": -5.55, "r²SCAN+rVV10 with spin–orbit coupling": -5.57, "r²SCAN+rVV10 in the large cell": -5.58}, "above_the_valence_band_eV": {"HSE06": -0.39, "screened hybrid": -0.17, "r²SCAN+rVV10": -0.52, "rev-vdW-DF2": -0.47, "r²SCAN+rVV10 with spin–orbit coupling": -0.63, "r²SCAN+rVV10 in the large cell": -0.51}, "below_the_conduction_band_eV": {"HSE06": 1.96, "screened hybrid": 2.07, "r²SCAN+rVV10": 1.69, "rev-vdW-DF2": 1.58, "r²SCAN+rVV10 with spin–orbit coupling": 1.66, "r²SCAN+rVV10 in the large cell": 1.68}}, {"transition": "(+1/0)", "caution": "Some of these results are doubtful; see the notes after them.", "from_the_vacuum_eV": {"HSE06": -5.03, "screened hybrid": -4.97, "r²SCAN+rVV10": -5.05, "rev-vdW-DF2": -4.99, "r²SCAN+rVV10 with spin–orbit coupling": -5.01, "r²SCAN+rVV10 in the large cell": -5.05}, "above_the_valence_band_eV": {"HSE06": 0.19, "screened hybrid": 0.43, "r²SCAN+rVV10": 0.03, "rev-vdW-DF2": 0.09, "r²SCAN+rVV10 with spin–orbit coupling": -0.07, "r²SCAN+rVV10 in the large cell": 0.02}, "below_the_conduction_band_eV": {"HSE06": 1.38, "screened hybrid": 1.48, "r²SCAN+rVV10": 1.14, "rev-vdW-DF2": 1.01, "r²SCAN+rVV10 with spin–orbit coupling": 1.1, "r²SCAN+rVV10 in the large cell": 1.15}, "notes_on_the_results": {"caution": ["At the charge 0 the same atoms were 0.1 eV lower as another defect, in HSE06, which isn't counted."]}}, {"transition": "(0/-1)", "caution": "Some of these results are doubtful; see the notes after them.", "from_the_vacuum_eV": {"HSE06": -4.38, "screened hybrid": -4.3, "r²SCAN+rVV10": -4.33, "rev-vdW-DF2": -4.4, "r²SCAN+rVV10 with spin–orbit coupling": -4.3, "r²SCAN+rVV10 in the large cell": -4.33}, "above_the_valence_band_eV": {"HSE06": 0.84, "screened hybrid": 1.1, "r²SCAN+rVV10": 0.75, "rev-vdW-DF2": 0.68, "r²SCAN+rVV10 with spin–orbit coupling": 0.64, "r²SCAN+rVV10 in the large cell": 0.75}, "below_the_conduction_band_eV": {"HSE06": 0.73, "screened hybrid": 0.81, "r²SCAN+rVV10": 0.42, "rev-vdW-DF2": 0.43, "r²SCAN+rVV10 with spin–orbit coupling": 0.39, "r²SCAN+rVV10 in the large cell": 0.42}, "notes_on_the_results": {"caution": ["At the charge -1, r²SCAN+rVV10 has another shape or spin than HSE06, and rev-vdW-DF2 starts from that. At the charge 0 the same atoms were 0.1 eV lower as another defect, in HSE06, which isn't counted. At the charge -1 the same atoms were 0.2 eV lower as another defect, in r²SCAN+rVV10's rough search, which isn't counted."]}}, {"transition": "(-1/-2)", "caution": "Some of these results are doubtful; see the notes after them.", "from_the_vacuum_eV": {"HSE06": -3.63, "screened hybrid": -3.57, "r²SCAN+rVV10": -3.64, "rev-vdW-DF2": -3.72, "r²SCAN+rVV10 with spin–orbit coupling": -3.62, "r²SCAN+rVV10 in the large cell": -3.65}, "above_the_valence_band_eV": {"HSE06": 1.59, "screened hybrid": 1.83, "r²SCAN+rVV10": 1.43, "rev-vdW-DF2": 1.36, "r²SCAN+rVV10 with spin–orbit coupling": 1.32, "r²SCAN+rVV10 in the large cell": 1.42}, "below_the_conduction_band_eV": {"HSE06": -0.02, "screened hybrid": 0.07, "r²SCAN+rVV10": -0.26, "rev-vdW-DF2": -0.25, "r²SCAN+rVV10 with spin–orbit coupling": -0.29, "r²SCAN+rVV10 in the large cell": -0.25}, "notes_on_the_results": {"caution": ["In HSE06 and the screened hybrid the perfect sheet's own level for trapped electrons is deeper than this one or within 0.2 eV of it, so in this step the defect holds them little better, if at all. At the charge -1, r²SCAN+rVV10 has another shape or spin than HSE06, and rev-vdW-DF2 starts from that. At the charge -1 the same atoms were 0.2 eV lower as another defect, in r²SCAN+rVV10's rough search, which isn't counted. At the charge -2 the same atoms were 0.2 eV lower as another defect, in r²SCAN+rVV10's rough search, though against the neutral state the counted one then gained most of that in the main cell."]}}], "agreement_of_the_methods": "HSE06, r²SCAN+rVV10 and rev-vdW-DF2 agree on the sign of the formation energy from the elements, and span 0.37 eV, or 9% of the largest. HSE06, screened hybrid, r²SCAN+rVV10 and rev-vdW-DF2 agree on its charge at mid-gap, though a level lies close to there. From the vacuum, the 4 functionals' (+2/+1) levels span 0.05 eV, or 3% of HSE06's gap. From the vacuum, the 4 functionals' (+1/0) levels span 0.08 eV, or 5% of HSE06's gap. From the vacuum, the 4 functionals' (0/-1) levels span 0.10 eV, or 6% of HSE06's gap. From the vacuum, the 4 functionals' (-1/-2) levels span 0.15 eV, or 10% of HSE06's gap.", "states": [{"charge": 2, "method": "HSE06", "net_spin_μB": 1, "structure": "One H lies 1.33 Å beyond the sheet's outer plane of atoms, leaning from its nearest atom, with 1 Te at 1.68 Å. A site of Mo is empty, and around it Te–Te is 3.00, 3.03, 3.32, 3.43 (×2), 3.46 (×2) and 3.60 (×2) Å, against 3.51 and 3.57 Å in the perfect sheet. Of the host's atoms, these have drawn together: Te–Te from 3.51 to 3.00 Å and Te–Te from 3.51 to 3.03 Å.", "largest_moments_μB": ["Mo 0.51", "Mo 0.51", "Mo 0.11", "Mo -0.09", "Mo -0.09", "Mo -0.06", "Mo -0.06"], "Bader_charges_e": ["H -0.21"], "one_electron_levels_in_the_gap_eV": {"HSE06": ["0.66: up, empty, 53% on Mo, 47% on Te", "0.80: up, empty, 54% on Te, 46% on Mo", "0.93: up, empty, 80% on Te, 20% on Mo", "0.64: down, empty, 57% on Mo, 42% on Te", "0.73: down, empty, 66% on Mo, 34% on Te", "0.88: down, empty, 58% on Te, 42% on Mo", "0.97: down, empty, 76% on Te, 24% on Mo"], "r²SCAN+rVV10 with spin–orbit coupling": ["0.23 (×2): empty", "0.27: empty", "0.31: empty", "0.36: empty", "0.44: empty", "0.47: empty"]}, "charge_correction_eV": 2.56, "nearest_atoms": ["H -1.44 -0.83 3.20", "Te -0.47 -0.27 1.94", "Te -0.29 -0.16 -1.37", "Te 1.61 2.66 1.69", "Te 3.11 0.06 1.69", "Te 1.63 2.69 -1.74", "Te 3.15 0.07 -1.74", "Te -2.17 -3.32 1.88", "Te -3.96 -0.22 1.88", "Mo 3.05 -2.07 0.01", "Mo -0.27 3.68 0.01", "Mo -0.40 -2.32 0.12", "Mo -2.21 0.82 0.12", "Mo 5.07 0.96 -0.01", "Mo 3.37 3.91 -0.01", "Te 1.44 -3.21 1.86", "Te -2.06 2.85 1.86"]}, {"charge": 1, "method": "HSE06", "net_spin_μB": 2, "structure": "One H lies 1.28 Å beyond the sheet's outer plane of atoms, leaning from its nearest atom, with 1 Te at 1.69 Å. A site of Mo is empty, and around it Te–Te is 3.04 (×2), 3.38 (×2), 3.39, 3.51 (×2) and 3.56 (×2) Å, against 3.51 and 3.57 Å in the perfect sheet. Of the host's atoms, these have drawn together: Te–Te from 3.51 to 3.03 Å and Te–Te from 3.51 to 3.04 Å.", "largest_moments_μB": ["Mo 0.46", "Mo 0.46", "Mo 0.45", "Mo 0.45", "Te 0.36", "Mo 0.14", "Mo -0.09"], "Bader_charges_e": ["H -0.23"], "one_electron_levels_in_the_gap_eV": {"HSE06": ["0.10: up, filled, 56% on Mo, 44% on Te", "0.88: up, empty, 50% on Mo, 50% on Te", "1.03: up, empty, 83% on Te, 17% on Mo", "0.76: down, empty, 69% on Mo, 31% on Te", "0.93: down, empty, 52% on Mo, 47% on Te", "1.03: down, empty, 84% on Te, 16% on Mo", "1.08: down, empty, 51% on Te, 49% on Mo"], "r²SCAN+rVV10 with spin–orbit coupling": ["0.03: filled", "0.32: empty", "0.38: empty", "0.42: empty", "0.50: empty", "0.57 (×2): empty"]}, "charge_correction_eV": 0.65, "nearest_atoms": ["H -1.41 -0.82 3.12", "Te -0.47 -0.27 1.83", "Te 3.08 0.03 1.68", "Te 1.57 2.66 1.68", "Te 3.08 0.03 -1.69", "Te 1.57 2.66 -1.70", "Te -0.41 -0.24 -1.55", "Te -2.20 -3.32 1.86", "Te -3.98 -0.24 1.86", "Mo -0.29 3.73 0.01", "Mo 3.08 -2.12 0.01", "Mo -0.44 -2.36 0.07", "Mo -2.26 0.80 0.07", "Mo 5.04 0.94 -0.01", "Mo 3.33 3.90 -0.01", "Te 1.40 -3.22 1.84", "Te -2.09 2.82 1.84"], "next_states_found": [{"higher_by_eV": {"HSE06": 0.03}, "net_spin_μB": 2, "structure": "One H lies 1.31 Å beyond the sheet's outer plane of atoms, leaning from its nearest atom, with 1 Te at 1.69 Å. A site of Mo is empty, and around it Te–Te is 3.20, 3.24 (×2), 3.27, 3.32, 3.45 (×2) and 3.59 (×2) Å, against 3.51 and 3.57 Å in the perfect sheet."}, {"higher_by_eV": {"HSE06": 0.05}, "net_spin_μB": 0, "structure": "One H lies 1.32 Å beyond the sheet's outer plane of atoms, leaning from its nearest atom, with 1 Te at 1.69 Å. A site of Mo is empty, and around it Te–Te is 2.93, 2.96, 3.31, 3.44 (×4) and 3.59 (×2) Å, against 3.51 and 3.57 Å in the perfect sheet. Of the host's atoms, these have drawn together: Te–Te from 3.51 to 2.93 Å and Te–Te from 3.51 to 2.96 Å."}]}, {"charge": 0, "method": "HSE06", "net_spin_μB": 3, "structure": "One H lies 1.29 Å beyond the sheet's outer plane of atoms, leaning from its nearest atom, with 1 Te at 1.69 Å. A site of Mo is empty, and around it Te–Te is 3.16, 3.20, 3.27 (×2), 3.35, 3.52 (×2) and 3.58 (×2) Å, against 3.51 and 3.57 Å in the perfect sheet. Of the host's atoms, these have drawn together: Te–Te from 3.51 to 3.16 Å.", "largest_moments_μB": ["Mo 0.80", "Mo 0.80", "Mo 0.50", "Mo 0.49", "Te 0.26", "Mo 0.17", "Mo 0.17"], "Bader_charges_e": ["H -0.24"], "one_electron_levels_in_the_gap_eV": {"HSE06": ["0.16: up, filled, 50% on Te, 49% on Mo", "1.11: up, empty, 86% on Te, 14% on Mo", "1.16: up, empty, 66% on Mo, 34% on Te", "0.86: down, empty, 64% on Mo, 36% on Te", "1.12 (×2): down, empty, 64% on Te, 36% on Mo", "1.30: down, empty, 65% on Mo, 34% on Te"], "r²SCAN+rVV10 with spin–orbit coupling": ["0.03: filled", "0.13: filled", "0.49: empty", "0.62 (×2): empty", "0.66: empty", "0.70: empty", "0.76: empty"]}, "nearest_atoms": ["H -1.40 -0.81 3.13", "Te -0.46 -0.26 1.83", "Te 3.10 -0.03 1.61", "Te 1.52 2.71 1.62", "Te 1.53 2.73 -1.65", "Te 3.12 -0.04 -1.66", "Te -0.39 -0.22 -1.52", "Te -2.20 -3.32 1.87", "Te -3.98 -0.24 1.87", "Mo 3.14 -2.21 0.01", "Mo -0.35 3.83 0.01", "Mo -0.45 -2.36 0.08", "Mo -2.27 0.79 0.08", "Mo 5.13 0.74 -0.02", "Mo 3.21 4.07 -0.01", "Te 1.40 -3.23 1.83", "Te -2.10 2.84 1.83"], "next_states_found": [{"higher_by_eV": {"HSE06": 0.0}, "net_spin_μB": 1, "structure": "One H lies 1.29 Å beyond the sheet's outer plane of atoms, leaning from its nearest atom, with 1 Te at 1.69 Å. A site of Mo is empty, and around it Te–Te is 3.18, 3.26, 3.28, 3.30, 3.36, 3.50 (×2), 3.55 and 3.58 Å, against 3.51 and 3.57 Å in the perfect sheet. Its moments are opposed (a broken-symmetry state), so this isn't a true gap between multiplets."}, {"higher_by_eV": {"HSE06": 0.3}, "net_spin_μB": 5, "structure": "One H lies 1.28 Å beyond the sheet's outer plane of atoms, leaning from its nearest atom, with 1 Te at 1.69 Å. A site of Mo is empty, and around it Te–Te is 3.26 (×3), 3.50 (×2), 3.57 (×3) and 3.61 Å, against 3.51 and 3.57 Å in the perfect sheet."}]}, {"charge": -1, "method": "HSE06", "net_spin_μB": 0, "structure": "One H lies 1.30 Å beyond the sheet's outer plane of atoms, leaning from its nearest atom, with 1 Te at 1.69 Å. A site of Mo is empty, and around it Te–Te is 3.16, 3.18, 3.26 (×2), 3.32, 3.46, 3.52, 3.55 and 3.60 Å, against 3.51 and 3.57 Å in the perfect sheet. Of the host's atoms, these have drawn together: Te–Te from 3.57 to 3.16 Å.", "largest_moments_μB": ["Mo -0.77", "Mo 0.71", "Mo -0.60", "Mo 0.58", "Mo 0.57", "Mo -0.56", "Te 0.31"], "Bader_charges_e": ["H -0.25"], "one_electron_levels_in_the_gap_eV": {"HSE06": ["0.17: up, filled, 57% on Mo, 42% on Te", "0.21: up, filled, 66% on Mo, 33% on Te", "1.06: up, empty, 54% on Mo, 46% on Te", "1.23: up, empty, 84% on Te, 16% on Mo", "0.27: down, filled, 62% on Mo, 38% on Te", "1.06: down, empty, 67% on Te, 33% on Mo", "1.20: down, empty, 75% on Te, 25% on Mo"], "r²SCAN+rVV10 with spin–orbit coupling": ["0.13: filled", "0.17: filled", "0.21 (×2): filled", "0.72 (×3): empty", "0.80: empty", "0.92: empty"]}, "charge_correction_eV": 0.62, "nearest_atoms": ["H -1.40 -0.81 3.15", "Te -0.46 -0.28 1.84", "Te 3.08 -0.05 1.55", "Te 1.52 2.72 1.61", "Te -0.35 -0.22 -1.48", "Te 3.11 -0.09 -1.61", "Te 1.51 2.76 -1.65", "Te -4.00 -0.25 1.88", "Te -2.23 -3.34 1.88", "Mo -0.31 3.91 0.01", "Mo -0.53 -2.37 0.08", "Mo -2.29 0.73 0.08", "Mo 3.23 -2.29 0.01", "Mo 3.23 4.03 -0.03", "Mo 5.12 0.83 -0.02", "Te 1.40 -3.23 1.80", "Te -2.07 2.83 1.80"], "next_states_found": [{"higher_by_eV": {"HSE06": 0.04}, "net_spin_μB": 2, "structure": "One H lies 1.32 Å beyond the sheet's outer plane of atoms, leaning from its nearest atom, with 1 Te at 1.70 Å. A site of Mo is empty, and around it Te–Te is 3.17, 3.27 (×2), 3.30, 3.37, 3.42, 3.56 (×2) and 3.62 Å, against 3.51 and 3.57 Å in the perfect sheet. Of the host's atoms, these have drawn together: Te–Te from 3.57 to 3.17 Å. Its moments are opposed (a broken-symmetry state), so this isn't a true gap between multiplets."}, {"higher_by_eV": {"HSE06": 0.21}, "net_spin_μB": 4, "structure": "One H lies 1.28 Å beyond the sheet's outer plane of atoms, leaning from its nearest atom, with 1 Te at 1.70 Å. A site of Mo is empty, and around it Te–Te is 3.33, 3.42 (×2), 3.44, 3.46 (×2), 3.49 and 3.58 (×2) Å, against 3.51 and 3.57 Å in the perfect sheet."}]}, {"charge": -2, "method": "HSE06", "net_spin_μB": 1, "structure": "One H lies 1.31 Å beyond the sheet's outer plane of atoms, leaning from its nearest atom, with 1 Te at 1.70 Å. A site of Mo is empty, and around it Te–Te is 2.98, 3.24, 3.26, 3.30, 3.35, 3.44, 3.48, 3.54 and 3.58 Å, against 3.51 and 3.57 Å in the perfect sheet. Of the host's atoms, these have drawn together: Te–Te from 3.57 to 2.98 Å.", "largest_moments_μB": ["Mo 0.82", "Mo 0.75", "Mo -0.72", "Mo -0.70", "Mo 0.58", "Mo 0.58", "Mo -0.18"], "Bader_charges_e": ["H -0.27"], "one_electron_levels_in_the_gap_eV": {"HSE06": ["0.10: up, filled, 66% on Te, 33% on Mo", "0.17: up, filled, 68% on Mo, 32% on Te", "0.23: up, filled, 66% on Mo, 34% on Te", "0.49: up, filled, 53% on Te, 46% on Mo", "1.38: up, empty, 80% on Te, 20% on Mo", "1.43: up, empty, 59% on Te, 40% on Mo", "0.11: down, filled, 54% on Te, 46% on Mo", "0.27: down, filled, 60% on Te, 39% on Mo", "0.43: down, filled, 62% on Mo, 38% on Te", "1.35: down, empty, 84% on Te, 15% on Mo", "1.45: down, empty, 64% on Mo, 35% on Te"], "r²SCAN+rVV10 with spin–orbit coupling": ["0.22: filled", "0.28 (×2): filled", "0.36: filled", "0.43: filled", "0.87 (×2): empty", "0.89: empty", "1.03: empty"]}, "charge_correction_eV": 2.55, "nearest_atoms": ["H -1.39 -0.79 3.16", "Te -0.46 -0.28 1.82", "Te 1.46 2.66 1.46", "Te 1.45 2.72 -1.52", "Te -0.33 -0.23 -1.48", "Te 3.11 -0.13 1.60", "Te 3.14 -0.17 -1.66", "Te -4.00 -0.28 1.87", "Te -2.24 -3.36 1.91", "Mo -2.30 0.73 0.09", "Mo -0.60 -2.39 0.08", "Mo 3.33 -2.31 -0.01", "Mo -0.43 3.98 0.02", "Mo 5.08 0.76 -0.04", "Mo 3.27 4.04 -0.03", "Te -2.11 2.82 1.82", "Te 1.42 -3.20 1.74"], "next_states_found": [{"higher_by_eV": {"HSE06": 0.08}, "net_spin_μB": 1, "structure": "One H lies 1.33 Å beyond the sheet's outer plane of atoms, leaning from its nearest atom, with 1 Te at 1.70 Å. A site of Mo is empty, and around it Te–Te is 3.29 (×3), 3.38, 3.40, 3.56 (×3) and 3.58 Å, against 3.51 and 3.57 Å in the perfect sheet. Its moments are opposed (a broken-symmetry state), so this isn't a true gap between multiplets."}, {"higher_by_eV": {"HSE06": 0.11}, "net_spin_μB": 3, "structure": "One H lies 1.30 Å beyond the sheet's outer plane of atoms, leaning from its nearest atom, with 1 Te at 1.71 Å. A site of Mo is empty, and around it Te–Te is 3.29, 3.38, 3.41 (×2), 3.45, 3.49, 3.56 and 3.61 (×2) Å, against 3.51 and 3.57 Å in the perfect sheet. Its moments are opposed (a broken-symmetry state), so this isn't a true gap between multiplets."}]}], "lowest_neutral_shapes_of_the_search": [{"method": "r²SCAN+rVV10, roughly, in the small cell", "above_the_lowest_eV": 0.0, "net_spin_μB": 1, "structure": "One H lies 1.28 Å beyond the sheet's outer plane of atoms, leaning from its nearest atom, with 1 Te at 1.70 Å. A site of Mo is empty, and around it Te–Te is 3.06, 3.09, 3.38 (×2), 3.40, 3.51 (×2) and 3.56 (×2) Å, against 3.54 and 3.59 Å in the perfect sheet. Of the host's atoms, these have drawn together: Te–Te from 3.54 to 3.06 Å and Te–Te from 3.54 to 3.09 Å."}, {"method": "r²SCAN+rVV10, roughly, in the small cell", "above_the_lowest_eV": 0.84, "net_spin_μB": 1, "structure": "One H lies 0.09 Å beyond the sheet's outer plane of atoms, bridging two atoms, with 1 Te at 1.85 Å and 1 Mo at 1.90 Å. A site of Mo is empty, and around it Te–Te is 3.07, 3.10, 3.36 (×3), 3.54 (×2) and 3.60 (×2) Å, against 3.54 and 3.59 Å in the perfect sheet. Of the host's atoms, these have drawn together: Te–Te from 3.54 to 3.07 Å and Te–Te from 3.54 to 3.10 Å."}, {"method": "r²SCAN+rVV10, roughly, in the small cell", "above_the_lowest_eV": 0.92, "net_spin_μB": 1, "structure": "One H lies 0.03 Å beyond the sheet's outer plane of atoms, leaning from its nearest atom, with 1 Mo at 1.74 Å. A site of Mo is empty, and around it Te–Te is 3.22, 3.25 (×2), 3.30 (×2), 3.39, 3.45, 3.58 and 3.61 Å, against 3.54 and 3.59 Å in the perfect sheet."}], "the_same_neutral_atoms_as_another_defect": {"lower_by_eV": {"HSE06": 0.08, "r²SCAN+rVV10": 0.11}, "method": "HSE06", "net_spin_μB": 1, "structure": "One H lies in the sheet's middle plane, bridging two atoms, with 2 Mo at 1.85 Å. A site of Mo is empty, and around it Te–Te is 3.22 (×3), 3.30, 3.39 (×2), 3.45 and 3.61 (×2) Å, against 3.51 and 3.57 Å in the perfect sheet."}, "run_times": ["r²SCAN+rVV10 single point in our DFT code (36 atoms): 14 s on 4 vCPUs (AMD EPYC).", "r²SCAN+rVV10 rough relaxations of the search, up to eight in turn, in our DFT code, 22 runs (36 atoms): 38 to 2,344 s each on 4 vCPUs (AMD EPYC, Intel Xeon).", "relaxations with a learned potential, and not DFT (36 atoms): 7 s on one shared H100.", "relaxations with the learned potential PET-MAD, and not DFT (36 atoms): 85 s on 16 vCPUs (AMD EPYC).", "r²SCAN+rVV10 single point in our DFT code, 7 runs (108 atoms): 46 to 245 s each on 16 vCPUs (AMD EPYC, Intel Xeon).", "r²SCAN+rVV10 relaxation in our DFT code, 16 runs (108 atoms): 169 to 723 s each on 16 vCPUs (AMD EPYC, Intel Xeon).", "HSE06 single point in our DFT code (108 atoms): 408 s on 16 vCPUs (AMD EPYC).", "HSE06 relaxation in our DFT code, 2 runs (108 atoms): 905 to 1,686 s each on 16 vCPUs (AMD EPYC, Intel Xeon).", "HSE06 relaxation in our DFT code, 20 runs (108 atoms): 14 to 136 s each on one H200.", "r²SCAN+rVV10 search for a lower electronic state in our DFT code, 6 runs (108 atoms): 493 to 876 s each on 16 vCPUs (AMD EPYC, Intel Xeon).", "HSE06 search for a lower electronic state in our DFT code, 5 runs (108 atoms): 72 to 79 s each on one H200.", "HSE06 search for a lower electronic state in our DFT code, 2 runs (108 atoms): 2,883 to 3,391 s each on 32 vCPUs (AMD EPYC, Intel Xeon).", "screened hybrid single point in our DFT code (108 atoms): 43 s on one H200.", "screened hybrid single point with a search for a lower electronic state in our DFT code (108 atoms): 10,643 s on 32 vCPUs (Intel Xeon).", "rev-vdW-DF2 single point in our DFT code (108 atoms): 52 s on 16 vCPUs (AMD EPYC).", "rev-vdW-DF2 relaxation with a search for a lower electronic state in our DFT code, 5 runs (108 atoms): 274 to 904 s each on 16 vCPUs (AMD EPYC, Intel Xeon).", "r²SCAN+rVV10 spin–orbit single point in our DFT code (108 atoms): 17 s on one H100.", "r²SCAN+rVV10 spin–orbit single point with a search for a lower electronic state in our DFT code, in which at least one calculation stopped for want of memory, 3 runs (108 atoms): 647 to 5,911 s each on 32 vCPUs (AMD EPYC, Intel Xeon).", "r²SCAN+rVV10 spin–orbit single point with a search for a lower electronic state in our DFT code, 3 runs (108 atoms): 877 to 4,783 s each on 60 vCPUs (AMD EPYC, Intel Xeon).", "r²SCAN+rVV10 single point in our DFT code (243 atoms): 19 s on one H200.", "r²SCAN+rVV10 relaxation in our DFT code, in which at least one calculation stopped for want of memory, 3 runs (243 atoms): 195 to 679 s each on 32 vCPUs (AMD EPYC, Intel Xeon).", "r²SCAN+rVV10 relaxation in our DFT code, 3 runs (243 atoms): 522 to 2,508 s each on 60 vCPUs (AMD EPYC, Intel Xeon).", "HSE06 search for a lower electronic state in our DFT code (108 atoms): 231 s on one H100.", "r²SCAN+rVV10 search for a lower electronic state in our DFT code, in which at least one calculation stopped for want of memory, 2 runs (108 atoms): 370 to 711 s each on 16 vCPUs (Intel Xeon).", "r²SCAN+rVV10 search for a lower electronic state in our DFT code, 2 runs (108 atoms): 54 to 80 s each on one H100.", "screened hybrid single point with a search for a lower electronic state in our DFT code, in which at least one calculation stopped for want of memory, 2 runs (108 atoms): 927 to 985 s each on 16 vCPUs (AMD EPYC).", "screened hybrid single point with a search for a lower electronic state in our DFT code, 2 runs (108 atoms): 8,171 to 8,783 s each on 60 vCPUs (Intel Xeon).", "screened hybrid single point with a search for a lower electronic state in our DFT code, 2 runs (108 atoms): 189 to 218 s each on one H200.", "r²SCAN+rVV10 spin–orbit single point with a search for a lower electronic state in our DFT code, 2 runs (108 atoms): 67 to 75 s each on one H200.", "r²SCAN+rVV10 relaxation in our DFT code, 2 runs (243 atoms): 44 to 45 s each on one H200."]}